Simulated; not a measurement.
{"fragment": "ZnCl", "formula": "ZnCl", "face": "W(110)", "about": "Part of a network of reactions for the thermal atomic layer deposition of W on itself. The slab was cut from the crystal at rev-vdW-DF2's lattice (a = 3.172 Å), and is 6.7 Å thick, with its lowest 50% of atoms held. In rev-vdW-DF2's tests of this slab with Cl, CO and an adatom, a finer k-mesh than the energies' moved an energy of adsorption by up to 0.04 eV (2.1%), a wider cell (where the site was the same) by 0.010 eV (0.5%), and more held layers by 0.02 eV (0.8%), where the percentages are of those energies' mean size.", "method": "Plane-wave PAW DFT. rev-vdW-DF2 made the structures and vibrations, from starts that learned potentials proposed, and r²SCAN+rVV10, optB88-vdW and RPBE are single points on those structures. optB88-vdW is close kin to rev-vdW-DF2, so their agreement shows little, and RPBE has no dispersion, so it binds large fragments too weakly. A star marks what is adsorbed. Each fragment is alone in its cell on a clean face, where a film that grows is crowded and rough. Energies are electronic, with no zero-point energy unless they say so. The slab is W64, with its lowest 32 atoms held, in a cell of 1.14 nm² by 25 Å, with a dipole correction. Its k-mesh is 3×3 for structures and 3×3 for energies, which are extrapolated from a Gaussian smearing of 0.2 eV. Each energy had a search for lower electronic states. rev-vdW-DF2's also tested for a magnet, and the other methods have spin only where it found one. Free molecules and solids were relaxed in rev-vdW-DF2 too, in cells and meshes of their own, and each method has one cutoff for them and the slab. Atoms count as bonded within 1.22 times the sum of their covalent radii plus 0.1 Å, and hollows of different stacking aren't told apart. Wavenumbers are with the slab held still, so by the reduced mass the stretch of a bond to one of its atoms is too low, by up to about half where that atom is much the lighter.", "search": "The learned potential PET-MAD relaxed 40 starts, which were made by docking it at random sites. It then tried 16 changes to the lowest. Another learned potential relaxed 48 more starts. DFT relaxed 4 of the proposed structures.", "known_errors": ["Against 9 binding energies of H, O and small molecules on Ru, Rh and Ir, derived from measurements, the mean absolute error was 0.33 eV (29% of the mean size) in rev-vdW-DF2, 0.49 (43%) in r²SCAN+rVV10, 0.33 (29%) in optB88-vdW and 0.29 (25%) in RPBE. In rev-vdW-DF2, all of them were too strong. RPBE's error is mostly that of NH₃ and two alkanes, which it binds too weakly or not at all. In rev-vdW-DF2, 7 differences between them of over 0.2 eV (0.61 on average) were 25% off, and 100% had the right sign. So rev-vdW-DF2 missed our pass mark (0.2 eV and 25%, with differences under 50% off and 85% right in sign). Trends between faces are barely tested. No measured case had a halogen, a precursor or a large ligand, or was on Mo or a compound.", "In all 26 whole reactions that were checked against tabulated enthalpies (of metal halides, carbonyls and RuO₄), all four methods put the way from the gaseous precursor to the film too far uphill, by a mean 1.6 to 1.9 eV a molecule (47% to 57% of the mean size). Their spread doesn't show this error, and how it's shared among the steps is unknown.", "A random 75 early fragments were searched again, about three times as hard and from another seed. In rev-vdW-DF2 that found a state over 0.1 eV lower (3% of a mean formation energy) in 6 of them, by at most 0.8 eV. The larger ones among them had had about 50 to 65 starts on PET-MAD, where later ones have 112."], "first_starts_that_became_something_else_on_PET-MAD": {"Zn* + Cl*": 26}, "formation_energy_eV": {"reaction": "Zn(solid) + HCl(g) → ZnCl* + 0.5 H2(g)", "rev-vdW-DF2": -1.86, "r²SCAN+rVV10": -1.9, "optB88-vdW": -1.92, "RPBE": -1.47, "range": "0.45 eV, 25% of their mean size (0.06 eV without RPBE)", "signs": "agree"}, "in_rev-vdW-DF2": {"bonded": "Zn to 3 W; Cl to 1 W", "bonds_to_the_slab_Å": {"Zn1–W(s)": [2.67, 2.75, 2.75], "Cl2–W(s)": [2.52]}, "own_bonds_Å": {"Zn1–Cl2": 2.42}, "bader_charge_e": -0.41, "bader_charges_e": {"Zn1": 0.17, "Cl2": -0.57}, "work_function_eV": {"clean": 5.02, "with_it": 4.87}, "d_band_centre_of_the_bonded_atoms_when_clean_eV": 0.0, "largest_move_of_a_slab_atom_Å": 0.13, "wavenumbers_cm-1": "50 56 86 128 164 235", "poses_and_their_eV_above_it_on_the_structures_mesh": [["Zn to 3 W; Cl to 1 W", 0.0], ["Zn to 4 W; Cl to 1 W", 0.07], ["Zn to 3 W", 0.25]], "structure_Å": "Zn1 0.00 0.00 2.09; Cl2 1.93 -1.36 2.61; W(s) -0.53 -1.66 -0.04; W(s) -1.40 0.99 0.05; W(s) 1.39 1.05 -0.04; W(s) 2.27 -1.60 0.13"}, "run_times": ["a search for a fragment's poses with the learned potential PET-MAD (66 atoms): 94 s on 16 vCPUs (AMD EPYC).", "relaxations with a learned potential, and not DFT (66 atoms): 5 s on one shared H100.", "rev-vdW-DF2 relaxation of a slab, 5 runs (64 to 66 atoms): 78 to 431 s each on 16 vCPUs (AMD EPYC, Intel Xeon).", "rev-vdW-DF2 single point on a slab, with a search for lower electronic states, 4 runs (64 to 66 atoms): 122 to 412 s each on 16 vCPUs (AMD EPYC, Intel Xeon).", "r²SCAN+rVV10 single point on a slab, with a search for lower electronic states, 2 runs (64 to 66 atoms): 151 to 224 s each on 16 vCPUs (AMD EPYC).", "optB88-vdW single point on a slab, with a search for lower electronic states, 2 runs (64 to 66 atoms): 45 to 81 s each on 16 vCPUs (AMD EPYC, Intel Xeon).", "RPBE single point on a slab, with a search for lower electronic states, 2 runs (64 to 66 atoms): 29 to 47 s each on 16 vCPUs (AMD EPYC).", "rev-vdW-DF2 force constants of an adsorbate by finite differences in the DFT code (66 atoms): 443 s on 16 vCPUs (AMD EPYC)."]}